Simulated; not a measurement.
{"formula": "Ag5SbS4", "space_group": "Cmc2_1", "property": "large polarons", "method": {"name": "r²SCAN, by Fröhlich's model and Feynman's solution of it, from the band masses, the Born charges and the vibrations at Γ", "program": "dft", "known_error": "In our tests on six simple semiconductors and halides, the electrons' coupling lay within 20% of the value that follows from measurements in five (listed by Devreese, arXiv:cond-mat/0004497) and was half of it in CuCl (whose measured phonon we took from memory), and holes, edges of d or f bands and compounds of Pb, Bi or Po weren't tested."}, "notes": ["Spin–orbit coupling is left out. Where an edge is made of the levels of Sb, other than s levels, it can change that carrier's mass severalfold, and the other values change with the mass.", "Masses are in electron masses, at the polar phonons' energy from each band edge, and α is the Fröhlich coupling. The model leaves out short-range forces, which can trap a carrier whatever its α.", "Here k is in the reciprocal vectors of the cell that is given.", "The remaining notes are on the crystal's structure and ground state.", "r²SCAN puts Cu's and Ag's filled d levels too high, so such a compound's gap is typically 0.6 to 1.1 eV too narrow, and can close."], "caution": "Some of these results are doubtful; see the notes after them.", "structure": {"cell": {"a": 7.79, "b": 12.387, "c": 8.811}, "sites": [["Ag", "4a", 0, 0.1426, 0], ["Ag", "8b", 0.1927, 0.0592, 0.3485], ["Ag", "8b", 0.1845, 0.3776, 0.161], ["Sb", "4a", 0, 0.3267, 0.5645], ["S", "4a", 0, 0.0254, 0.6522], ["S", "4a", 0, 0.4843, 0.9713], ["S", "8b", 0.2318, 0.2659, 0.3974]], "relaxed_in": "r²SCAN", "starting_structure": "a measured one from the Crystallography Open Database"}, "values": {"electron_frohlich_coupling": null, "electron_polaron_binding_meV": null, "electron_polaron_mass_m_e": null, "hole_frohlich_coupling": null, "hole_polaron_binding_meV": null, "hole_polaron_mass_m_e": null, "mean_longitudinal_polar_phonon_meV": null}, "ground_state": {"method": "r²SCAN", "program": "dft", "energy_above_hull_meV_per_atom": 8, "magnetic_order": "none"}, "notes_on_the_results": {"notes": ["A polar vibration is so soft that the coupling depends on small errors in the forces. The lowest polar one lies at 13 cm⁻¹, and its kinetic energy is 97% Ag. Adding (2.5 meV)² to the square of each vibration's energy changes the coupling by more than our limit of 8%.", "ε∞ is 8.71 and ε₀ is 17.0, and 1/ε∞ − 1/ε₀, as a mean over directions, is 0.0557. The longitudinal polar modes that screen most lie between 4 and 38 meV. One mean stands for them only roughly. Of all this, only ε∞ counts as a value.", "Electrons, at Γ: the conductivity mass is 0.25, and α uses ⟨√m⟩² = 0.25. Summed over the polar modes, α is 0.94, and with a mean phonon of 15 meV the length √(ħ/2mω) is 32.2 Å. The polaron is bound by 13.9 meV, and its mass is 0.29. None of these numbers for the electrons counts as a value, since they rest on that soft vibration.", "Holes, at Γ: the conductivity mass is 1.3, and α uses ⟨√m⟩² = 1.6. Summed over the polar modes, α is 2.29, and with a mean phonon of 15 meV the length √(ħ/2mω) is 12.5 Å. The polaron is bound by 35.8 meV, and its mass is 2.8. With the band's anisotropy, the coupling is taken to add to the polaron's mass as α = 3.56 would in a round band. By direction and band, the masses run from about 0.62 to 12 or more, so one mass stands for them only roughly. None of these numbers for the holes counts as a value, since they rest on that soft vibration, and since in r²SCAN another valley at a point near k = (0, 1, 0.3), or a flat stretch of the band, lies within 0.05 eV of their edge, and the model leaves that out.", "The lowest vibration at Γ, at 12 cm⁻¹, is too near zero to tell whether the crystal would distort.", "The stiffness against its softest strain is too small, or too uncertain, to tell whether the structure is mechanically stable.", "With so narrow a calculated gap, ε∞ and a light band's mass can be far off, and the polarons' values with them."]}, "run_times": {"this_property": ["r²SCAN DFPT Γ-point phonons, permittivity and Born charges with their ground state (20 atoms, 60 k-points, further k-points of its own for the field's response): 5.0 min on 16 vCPUs (AMD EPYC).", "r²SCAN DFPT Γ-point phonons with their ground state (20 atoms, 240 k-points): 7.7 min on 16 vCPUs (AMD EPYC).", "r²SCAN single point with band energies (20 atoms, 36 k-points, bands at 56 k-points): 23 s on 16 vCPUs (AMD EPYC).", "r²SCAN single point with band energies, 2 runs (20 atoms, 36 k-points, bands at 7 k-points): 22 to 23 s each on 4 vCPUs (AMD EPYC).", "Together these used 3.5 vCPU-hours."]}}